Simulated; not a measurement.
{"formula": "C13H12ClN3O4", "space_group": "C2/c", "property": "electric field gradients and quadrupole couplings", "method": {"name": "r²SCAN+rVV10", "program": "dft", "known_error": "In our tests on 74 crystals, 83 quadrupole couplings of various elements lay typically 10% from the measured ones, and within 25% four times in five, though small ones can be far off."}, "notes": ["The gradients are for atoms at rest. Vzz is the tensor's principal value of largest size. A coupling is the size of eQVzz/h, for the isotope's tabulated quadrupole moment Q (Stone, IAEA, INDC(NDS)-0833, 2021). A site's number counts its element's sites in the structure's order.", "Our tests had no ²H, and no ¹⁴N in a molecule. Where water or a CH₃, NH₃ or NH₄ group turns, a measured coupling is an average, and can be far smaller."], "caution": "Some of these results are doubtful; see the notes after them.", "structure": {"cell": {"a": 14.938, "b": 13.266, "c": 6.441, "beta": 101.27}, "sites": [["C", "4e", 0, 0.1649, 0.25], ["C", "8f", 0.0826, 0.0058, 0.2858], ["C", "8f", 0.0829, 0.1136, 0.2845], ["C", "8f", 0.1635, 0.0484, 0.8218], ["C", "8f", 0.1687, 0.1631, 0.3178], ["C", "8f", 0.2469, 0.0024, 0.356], ["C", "8f", 0.2483, 0.1101, 0.3511], ["H", "4e", 0, 0.2469, 0.25], ["H", "4e", 0, 0.8811, 0.25], ["H", "8f", 0.1136, 0.4895, 0.0772], ["H", "8f", 0.1618, 0.13, 0.8226], ["H", "8f", 0.1694, 0.2449, 0.3172], ["H", "8f", 0.1714, 0.378, 0.0704], ["H", "8f", 0.1863, 0.352, 0.625], ["O", "8f", 0.0213, 0.3933, 0.5817], ["O", "8f", 0.0776, 0.2672, 0.8353], ["N", "4e", 0, 0.9578, 0.25], ["N", "8f", 0.1734, 0.4517, 0.1085], ["Cl", "4e", 0, 0.669, 0.25]], "relaxed_in": "r²SCAN+rVV10", "starting_structure": "a measured one from the Crystallography Open Database"}, "values": {"sites": {"C1": {"Vzz_1e21_V_per_m2": 4.05, "asymmetry": 0.07}, "C2": {"Vzz_1e21_V_per_m2": -3.05, "asymmetry": 0.48}, "C3": {"Vzz_1e21_V_per_m2": 1.8, "asymmetry": 0.43}, "C4": {"Vzz_1e21_V_per_m2": 0.68, "asymmetry": 0.47}, "C5": {"Vzz_1e21_V_per_m2": 3.04, "asymmetry": 0.35}, "C6": {"Vzz_1e21_V_per_m2": 3.21, "asymmetry": 0.84}, "C7": {"Vzz_1e21_V_per_m2": 2.19, "asymmetry": 0.53}, "H1": {"Vzz_1e21_V_per_m2": 2.75, "asymmetry": 0.06, "isotope": "2H", "quadrupole_coupling_size_MHz": 0.19, "highest_NQR_line_MHz": 0.146}, "H2": {"Vzz_1e21_V_per_m2": 3.34, "asymmetry": 0.16, "isotope": "2H", "quadrupole_coupling_size_MHz": 0.231, "highest_NQR_line_MHz": 0.182}, "H3": {"Vzz_1e21_V_per_m2": 3.53, "asymmetry": 0.17, "isotope": "2H", "quadrupole_coupling_size_MHz": 0.244, "highest_NQR_line_MHz": 0.194}, "H4": {"Vzz_1e21_V_per_m2": 2.86, "asymmetry": 0.12, "isotope": "2H", "quadrupole_coupling_size_MHz": 0.198, "highest_NQR_line_MHz": 0.154}, "H5": {"Vzz_1e21_V_per_m2": 2.87, "asymmetry": 0.06, "isotope": "2H", "quadrupole_coupling_size_MHz": 0.198, "highest_NQR_line_MHz": 0.151}, "H6": {"Vzz_1e21_V_per_m2": 3.73, "asymmetry": 0.17, "isotope": "2H", "quadrupole_coupling_size_MHz": 0.258, "highest_NQR_line_MHz": 0.204}, "H7": {"Vzz_1e21_V_per_m2": 2.85, "asymmetry": 0.08, "isotope": "2H", "quadrupole_coupling_size_MHz": 0.197, "highest_NQR_line_MHz": 0.151}, "O1": {"Vzz_1e21_V_per_m2": 19.5, "asymmetry": 0.01, "isotope": "17O", "quadrupole_coupling_size_MHz": 12.1, "highest_NQR_line_MHz": 3.63}, "O2": {"Vzz_1e21_V_per_m2": 19.6, "asymmetry": 0.05, "isotope": "17O", "quadrupole_coupling_size_MHz": 12.1, "highest_NQR_line_MHz": 3.64}, "N1": {"Vzz_1e21_V_per_m2": -6.12, "asymmetry": 0.26, "isotope": "14N", "quadrupole_coupling_size_MHz": 3.02, "highest_NQR_line_MHz": 2.46}, "N2": {"Vzz_1e21_V_per_m2": -7.87, "asymmetry": 0.23, "isotope": "14N", "quadrupole_coupling_size_MHz": 3.89, "highest_NQR_line_MHz": 3.15}, "Cl": {"Vzz_1e21_V_per_m2": -0.24, "asymmetry": 0.65, "Vzz_axis": "at 41° to its shortest bond (to O)", "isotope": "35Cl", "quadrupole_coupling_size_MHz": 0.475, "highest_NQR_line_MHz": 0.253}}}, "ground_state": {"method": "r²SCAN+rVV10", "program": "dft", "energy_above_hull_meV_per_atom": 426, "magnetic_order": "none"}, "notes_on_the_results": {"notes": ["By Löwdin's projections, Cl's p orbital along the axis of Vzz holds 1.01 electrons, and the two across it 1.01 each on average. These counts move charge from anions to cations, so they compare only between sites with like neighbours, and to about 0.03 electron. In our tests an imbalance of under 0.2 electron followed the gradient poorly.", "Where the asymmetry is near 1, Vzz's sign and axis say little.", "The remaining notes are on the crystal's structure and ground state.", "Its volume ends 6% smaller than in the measured structure from which it began. The calculation leaves out thermal and zero-point expansion.", "In our tests on crystals of molecules, so narrow a gap in r²SCAN+rVV10 was typically 25 to 40% narrower than HSE06's, which may itself be too narrow."]}, "run_times": {"this_property": ["r²SCAN+rVV10 single point with electric field gradients (66 atoms, 75 k-points): 21 s on 16 vCPUs (AMD EPYC).", "r²SCAN+rVV10 single point (66 atoms, 75 k-points): 31 s on 16 vCPUs (AMD EPYC).", "Together these used 14 vCPU-minutes."]}}